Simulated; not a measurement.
{"material": "MoTe₂ on SnSe", "family": "stacked monolayers of unlike semiconductors", "design": {"first": "SnSe", "second": "MoTe2"}, "what": "The band offsets of one monolayer on another. The barrier for an electron is the second sheet's conduction edge less the first's, and for a hole the first's valence edge less the second's. Where a sheet's two faces are of different elements, the one named last faces the other sheet. A polar sheet's free structure may be given either way up. No sheet's stability was tested. Structures are Cartesian, in Å.", "method": "Each free sheet is relaxed in r²SCAN+rVV10 within its structure type, after a rough relaxation in PBEsol. Its band edges against the vacuum are HSE06's, with r²SCAN's shift by spin–orbit coupling. A slightly strained common cell, relaxed in r²SCAN+rVV10, adds the dipole that joining makes. It stands for a twisted or incommensurate stack, on which the spacing and binding depend. The sheets' mixing of states and screening of each other are left out, as are excitons, and an alloy is one ordered cell. All is in VASP, without spin polarisation.", "check_against_measurements": {"summary": "No barrier for electrons was scored against a measurement in this family. Five between dichalcogenides of Mo, W or Pt were missed by 0.07 eV on average (Baranowski 2017, Li 2021, Catanzaro 2023, Zhao 2024, Zhang 2025). The one that was found for another sheet, from MoS₂ into BN, is converted from two measurements for holes that disagree (Xing 2020, Huberich 2026), and the calculation is 1.3 eV under their mean. The barrier for holes failed its check, mostly through doubtful measurements that it missed by up to 2.8 eV, as from WSe₂ into SnS₂ (Zribi 2019). It was 0.4 to 0.5 eV too small into BN from three dichalcogenides (Ulstrup 2019, Sushko 2020, Magorrian 2022), and 0.4 too large from MoSe₂ into PbI₂ (Xiao 2020). From WS₂ into GaS it is 0.97 eV, against 0.58 for stoichiometric GaS and 0.92 for a sulphur-poor film (Lu 2021). The least change below is a guess from those misses. No binding energy was checked.", "properties": {"barrier for electrons": {"bar": "unchecked", "least_change_taken_as_resolved": "0.6 eV"}}, "failed": {"barrier for holes": "an error in a change of 1.12 eV, against a bar of 0.35 and 1.07 for predicting no change, mostly through three doubtful measurements among nine"}}, "caution": "Some of these results are doubtful; see the notes after them.", "first": {"name": "SnSe", "formula": "SnSe", "structure_type": "puckered, like black phosphorus", "edges_against_the_facing_vacuum_eV": {"r2SCAN": {"valence": -4.606, "conduction": -3.235}, "HSE06": {"valence": -4.74, "conduction": -3.15}, "HSE06_with_spin_orbit_shift": {"valence": -4.735, "conduction": -3.224}}, "edges_in_this_cell's_zone": ["0.56 Å⁻¹ from Γ", "0.63 Å⁻¹ from Γ"], "gap_eV": 1.51, "least_direct_gap_eV": 1.711, "vacuum_rise_from_far_to_facing_side_eV": -0.0, "before_relaxing": {"symbols": ["Sn", "Se", "Sn", "Se"], "cell": [[4.2735, 0.0, 0.0], [0.0, 4.7138, 0.0], [0.0, 0.0, 16.7454]], "positions": [[0.0, 0.188552, 9.7454], [2.13675, 2.168348, 9.7454], [2.13675, 2.545452, 7.0], [0.0, -0.188552, 7.0]]}, "relaxed": {"symbols": ["Sn", "Se", "Sn", "Se"], "cell": [[4.174051, 0.0, 0.0], [0.0, 4.486078, 0.0], [0.0, 0.0, 16.911539]], "positions": [[0.0, 0.180593, 9.911539], [2.087026, 2.062446, 9.670984], [2.087026, 2.423632, 7.0], [0.0, 4.305485, 7.240555]]}}, "second": {"name": "MoTe2", "formula": "MoTe2", "structure_type": "trigonal prisms, like MoS₂", "edges_against_the_facing_vacuum_eV": {"r2SCAN": {"valence": -5.036, "conduction": -3.867}, "HSE06": {"valence": -5.216, "conduction": -3.713}, "HSE06_with_spin_orbit_shift": {"valence": -5.084, "conduction": -3.716}}, "edges_in_this_cell's_zone": ["K", "K"], "gap_eV": 1.367, "least_direct_gap_eV": 1.367, "vacuum_rise_from_far_to_facing_side_eV": 0.0, "before_relaxing": {"symbols": ["Te", "Mo", "Te"], "cell": [[3.5894, 0.0, 0.0], [-1.7947, 3.108512, 0.0], [0.0, 0.0, 17.58497]], "positions": [[0.0, 2.072341, 7.0], [0.0, 0.0, 8.792485], [0.0, 2.072341, 10.58497]]}, "relaxed": {"symbols": ["Te", "Mo", "Te"], "cell": [[3.542262, 0.0, 0.0], [-1.771131, 3.067689, 0.0], [0.0, 0.0, 17.591053]], "positions": [[-0.0, 2.045126, 7.0], [-0.0, 0.0, 8.795526], [-0.0, 2.045126, 10.591053]]}}, "alignment": "type II, with electrons in MoTe₂ and holes in SnSe, 1.01 eV apart", "barriers_from_first_into_second_eV": {"electron": -0.501, "hole": 0.358}, "stack": {"principal_strains": [[-0.0065, -0.01], [0.0103, 0.0066]], "spacing_A": 3.497, "rigid_binding_meV_per_A2": 21.25, "rise_of_second_sheet_by_the_dipole_eV": -0.008, "before_relaxing": {"symbols": ["Sn", "Se", "Sn", "Se", "Sn", "Se", "Sn", "Se", "Sn", "Se", "Sn", "Se", "Sn", "Se", "Sn", "Se", "Sn", "Se", "Sn", "Se", "Sn", "Se", "Sn", "Se", "Sn", "Se", "Sn", "Se", "Sn", "Se", "Sn", "Se", "Sn", "Se", "Sn", "Se", "Sn", "Se", "Sn", "Se", "Sn", "Se", "Sn", "Se", "Sn", "Se", "Sn", "Se", "Te", "Mo", "Te", "Te", "Mo", "Te", "Te", "Mo", "Te", "Te", "Mo", "Te", "Te", "Mo", "Te", "Te", "Mo", "Te", "Te", "Mo", "Te", "Te", "Mo", "Te", "Te", "Mo", "Te", "Te", "Mo", "Te", "Te", "Mo", "Te", "Te", "Mo", "Te", "Te", "Mo", "Te", "Te", "Mo", "Te", "Te", "Mo", "Te", "Te", "Mo", "Te", "Te", "Mo", "Te", "Te", "Mo", "Te", "Te", "Mo", "Te", "Te", "Mo", "Te"], "cell": [[12.397092, 0.0, 0.0], [0.0, 17.828192, 0.0], [0.0, 0.0, 24.471592]], "positions": [[0.0, 0.179424, 9.911539], [2.066182, 2.0491, 9.670984], [2.066182, 2.407948, 7.0], [0.0, 4.277624, 7.240555], [0.0, 4.636472, 9.911539], [2.066182, 6.506148, 9.670984], [2.066182, 6.864996, 7.0], [0.0, 8.734671, 7.240555], [0.0, 9.09352, 9.911539], [2.066182, 10.963195, 9.670984], [2.066182, 11.322044, 7.0], [0.0, 13.191719, 7.240555], [0.0, 13.550568, 9.911539], [2.066182, 15.420243, 9.670984], [2.066182, 15.779092, 7.0], [0.0, 17.648767, 7.240555], [4.132364, 0.179424, 9.911539], [6.198546, 2.0491, 9.670984], [6.198546, 2.407948, 7.0], [4.132364, 4.277624, 7.240555], [4.132364, 4.636472, 9.911539], [6.198546, 6.506148, 9.670984], [6.198546, 6.864996, 7.0], [4.132364, 8.734671, 7.240555], [4.132364, 9.09352, 9.911539], [6.198546, 10.963195, 9.670984], [6.198546, 11.322044, 7.0], [4.132364, 13.191719, 7.240555], [4.132364, 13.550568, 9.911539], [6.198546, 15.420243, 9.670984], [6.198546, 15.779092, 7.0], [4.132364, 17.648767, 7.240555], [8.264728, 0.179424, 9.911539], [10.33091, 2.0491, 9.670984], [10.33091, 2.407948, 7.0], [8.264728, 4.277624, 7.240555], [8.264728, 4.636472, 9.911539], [10.33091, 6.506148, 9.670984], [10.33091, 6.864996, 7.0], [8.264728, 8.734671, 7.240555], [8.264728, 9.09352, 9.911539], [10.33091, 10.963195, 9.670984], [10.33091, 11.322044, 7.0], [8.264728, 13.191719, 7.240555], [8.264728, 13.550568, 9.911539], [10.33091, 15.420243, 9.670984], [10.33091, 15.779092, 7.0], [8.264728, 17.648767, 7.240555], [7.541637, 1.952819, 17.471592], [9.607819, 1.952819, 15.676066], [7.541637, 1.952819, 13.880539], [4.442364, 0.17, 17.471592], [6.508546, 0.17, 15.676066], [4.442364, 0.17, 13.880539], [7.541637, 5.518457, 17.471592], [9.607819, 5.518457, 15.676066], [7.541637, 5.518457, 13.880539], [4.442364, 3.735638, 17.471592], [6.508546, 3.735638, 15.676066], [4.442364, 3.735638, 13.880539], [1.343091, 1.952819, 17.471592], [3.409273, 1.952819, 15.676066], [1.343091, 1.952819, 13.880539], [10.64091, 0.17, 17.471592], [0.31, 0.17, 15.676066], [10.64091, 0.17, 13.880539], [7.541637, 9.084096, 17.471592], [9.607819, 9.084096, 15.676066], [7.541637, 9.084096, 13.880539], [4.442364, 7.301277, 17.471592], [6.508546, 7.301277, 15.676066], [4.442364, 7.301277, 13.880539], [1.343091, 5.518457, 17.471592], [3.409273, 5.518457, 15.676066], [1.343091, 5.518457, 13.880539], [10.64091, 3.735638, 17.471592], [0.31, 3.735638, 15.676066], [10.64091, 3.735638, 13.880539], [7.541637, 12.649734, 17.471592], [9.607819, 12.649734, 15.676066], [7.541637, 12.649734, 13.880539], [4.442364, 10.866915, 17.471592], [6.508546, 10.866915, 15.676066], [4.442364, 10.866915, 13.880539], [1.343091, 9.084096, 17.471592], [3.409273, 9.084096, 15.676066], [1.343091, 9.084096, 13.880539], [10.64091, 7.301277, 17.471592], [0.31, 7.301277, 15.676066], [10.64091, 7.301277, 13.880539], [7.541637, 16.215372, 17.471592], [9.607819, 16.215372, 15.676066], [7.541637, 16.215372, 13.880539], [4.442364, 14.432553, 17.471592], [6.508546, 14.432553, 15.676066], [4.442364, 14.432553, 13.880539], [1.343091, 12.649734, 17.471592], [3.409273, 12.649734, 15.676066], [1.343091, 12.649734, 13.880539], [10.64091, 10.866915, 17.471592], [0.31, 10.866915, 15.676066], [10.64091, 10.866915, 13.880539], [1.343091, 16.215372, 17.471592], [3.409273, 16.215372, 15.676066], [1.343091, 16.215372, 13.880539], [10.64091, 14.432553, 17.471592], [0.31, 14.432553, 15.676066], [10.64091, 14.432553, 13.880539]]}, "relaxed": {"symbols": ["Sn", "Se", "Sn", "Se", "Sn", "Se", "Sn", "Se", "Sn", "Se", "Sn", "Se", "Sn", "Se", "Sn", "Se", "Sn", "Se", "Sn", "Se", "Sn", "Se", "Sn", "Se", "Sn", "Se", "Sn", "Se", "Sn", "Se", "Sn", "Se", "Sn", "Se", "Sn", "Se", "Sn", "Se", "Sn", "Se", "Sn", "Se", "Sn", "Se", "Sn", "Se", "Sn", "Se", "Te", "Mo", "Te", "Te", "Mo", "Te", "Te", "Mo", "Te", "Te", "Mo", "Te", "Te", "Mo", "Te", "Te", "Mo", "Te", "Te", "Mo", "Te", "Te", "Mo", "Te", "Te", "Mo", "Te", "Te", "Mo", "Te", "Te", "Mo", "Te", "Te", "Mo", "Te", "Te", "Mo", "Te", "Te", "Mo", "Te", "Te", "Mo", "Te", "Te", "Mo", "Te", "Te", "Mo", "Te", "Te", "Mo", "Te", "Te", "Mo", "Te", "Te", "Mo", "Te"], "cell": [[12.397092, 0.0, 0.0], [0.0, 17.828192, 0.0], [0.0, 0.0, 24.026831]], "positions": [[0.017214, 0.16733, 9.986011], [2.084474, 2.083542, 9.698155], [2.070031, 2.395172, 7.01341], [0.002752, 4.28355, 7.286179], [0.009633, 4.617667, 9.976057], [2.053888, 6.556563, 9.725946], [2.062686, 6.858804, 7.036239], [12.383979, 8.744045, 7.269657], [12.37336, 9.075022, 9.957806], [2.045053, 10.9768, 9.743916], [2.05882, 11.305213, 7.045005], [12.395462, 13.203841, 7.27792], [12.379933, 13.53751, 9.965421], [2.076898, 15.415684, 9.718248], [2.06696, 15.756106, 7.023006], [0.013431, 17.659383, 7.296191], [4.119236, 0.139907, 9.882038], [6.171645, 2.071806, 9.737201], [6.190006, 2.389954, 7.03606], [4.134326, 4.301733, 7.225403], [4.125773, 4.636672, 9.914758], [6.217679, 6.535575, 9.742338], [6.202417, 6.84951, 7.042471], [4.136293, 8.75007, 7.290582], [4.134032, 9.091553, 9.984451], [6.230075, 10.975836, 9.749196], [6.20902, 11.304377, 7.046856], [4.134954, 13.192284, 7.252001], [4.131239, 13.508952, 9.952225], [6.184238, 15.428798, 9.742383], [6.196393, 15.759487, 7.038753], [4.132986, 17.657698, 7.186935], [8.260538, 0.175352, 9.983198], [10.336363, 2.059919, 9.739502], [10.333876, 2.3933, 7.042296], [8.261147, 4.281285, 7.26106], [8.265295, 4.600805, 9.958834], [10.325655, 6.497022, 9.70582], [10.330351, 6.841244, 7.01384], [8.272316, 8.744191, 7.215382], [8.290009, 9.06005, 9.910714], [10.324122, 11.006314, 9.679739], [10.329673, 11.311346, 7.0], [8.265001, 13.213484, 7.245405], [8.282896, 13.546904, 9.936057], [10.336784, 15.481912, 9.715844], [10.333027, 15.776242, 7.031434], [8.253956, 17.663784, 7.290353], [7.552969, 1.952328, 17.018579], [9.610003, 1.955683, 15.226036], [7.555027, 1.953657, 13.436388], [4.450112, 0.171935, 17.019752], [6.525207, 0.170229, 15.232649], [4.447663, 0.17746, 13.473359], [7.547478, 5.517562, 17.017967], [9.610284, 5.524798, 15.227447], [7.539199, 5.528507, 13.454751], [4.447653, 3.734172, 17.020986], [6.516994, 3.730051, 15.233777], [4.446358, 3.721561, 13.461435], [1.331488, 1.952874, 17.023757], [3.398414, 1.953479, 15.245312], [1.331456, 1.949313, 13.4498], [10.634687, 0.168498, 17.015002], [0.300267, 0.167798, 15.236221], [10.639729, 0.165754, 13.439722], [7.539345, 9.0841, 17.023947], [9.605384, 9.084936, 15.234024], [7.523918, 9.090141, 13.469123], [4.437037, 7.296833, 17.02528], [6.496368, 7.298854, 15.243087], [4.44193, 7.290846, 13.44064], [1.340362, 5.51887, 17.0132], [3.409701, 5.514761, 15.234931], [1.343973, 5.510118, 13.447644], [10.637351, 3.739156, 17.014701], [0.3002, 3.735287, 15.232234], [10.639837, 3.743117, 13.433715], [7.541692, 12.651663, 17.022847], [9.603543, 12.643749, 15.231308], [7.528124, 12.640121, 13.457289], [4.432014, 10.86769, 17.026831], [6.491253, 10.869735, 15.24825], [4.440546, 10.868779, 13.440373], [1.346429, 9.084553, 17.009629], [3.416637, 9.080884, 15.232541], [1.361203, 9.0808, 13.44176], [10.646229, 7.303848, 17.014422], [0.310566, 7.303823, 15.224376], [10.641614, 7.31284, 13.437623], [7.549937, 16.214922, 17.020131], [9.606365, 16.210498, 15.227466], [7.547972, 16.208963, 13.437267], [4.442019, 14.435981, 17.019336], [6.50976, 14.437667, 15.236673], [4.44137, 14.447217, 13.458471], [1.343939, 12.649767, 17.011605], [3.410543, 12.650619, 15.232721], [1.356153, 12.653863, 13.43646], [10.649115, 10.865633, 17.013225], [0.317348, 10.867516, 15.221831], [10.64257, 10.862831, 13.444825], [1.335378, 16.213425, 17.020563], [3.399596, 16.220432, 15.240333], [1.336948, 16.224111, 13.441752], [10.643512, 14.427832, 17.011535], [0.310506, 14.430678, 15.225595], [10.639249, 14.421042, 13.442844]]}}, "notes_on_the_results": {"warnings": ["One barrier is too near zero for this method to settle the type of alignment."]}, "run_times": ["r²SCAN+rVV10 relaxation of a free sheet in VASP, on 8×8 k-points (4 atoms): 1,652 s on 16 vCPUs (AMD EPYC).", "r²SCAN and HSE06 bands of a free sheet in VASP, on 12×10 k-points (4 atoms): 305 s on 16 vCPUs (AMD EPYC).", "r²SCAN bands of a free sheet with spin–orbit coupling in VASP, on 36×30 k-points (4 atoms): 1,364 s on 16 vCPUs (AMD EPYC).", "r²SCAN+rVV10 relaxation of a free sheet in VASP, on 9×9 k-points (3 atoms): 271 s on 16 vCPUs (Intel Xeon).", "r²SCAN and HSE06 bands of a free sheet in VASP, on 18×18 k-points (3 atoms): 262 s on 16 vCPUs (Intel Xeon).", "r²SCAN bands of a free sheet with spin–orbit coupling in VASP, on 36×36 k-points (3 atoms): 440 s on 16 vCPUs (Intel Xeon).", "r²SCAN+rVV10 search for the stack's spacing in VASP, on 2×2 k-points (108 atoms): 6,270 s on 60 vCPUs (AMD EPYC).", "r²SCAN+rVV10 relaxation of the stack in VASP, on 2×2 k-points, 2 runs (108 atoms): 2,681 to 6,665 s each on 60 vCPUs (AMD EPYC).", "r²SCAN+rVV10 energy and dipole of the stack in VASP, on 2×2 k-points (108 atoms): 1,654 s on 60 vCPUs (AMD EPYC).", "r²SCAN+rVV10 energy and dipole of the stack's lower sheet in VASP, on 2×2 k-points (48 atoms): 844 s on 60 vCPUs (AMD EPYC).", "r²SCAN+rVV10 energy and dipole of the stack's upper sheet in VASP, on 2×2 k-points (60 atoms): 4,785 s on 60 vCPUs (AMD EPYC)."]}